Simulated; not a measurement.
{"formula": "CsPuHBr6", "space_group": "P1", "property": "relaxed structure and formation energy", "method": {"name": "r²SCAN+rVV10", "program": "dft", "known_error": "On compounds of Pa to Cm in our tests, with or without rVV10, it missed over 50 measured formation enthalpies by 0.07 to 0.08 eV per atom and 147 volumes by 2.2% on average."}, "notes": ["A learned potential took the relaxation's first steps, and DFT finished it. No distortion of lower symmetry was looked for, except any that an order of spins or orbitals brings, so the crystal may be unstable against one.", "The values with spin–orbit coupling rest on a further run, with no atom moved and the spins started along c. All the others leave it out. With Pa to Cm we haven't tested the coupling's effect on the formation energy against measurement, and it can differ much between functionals and between programs.", "The hull is built from a list of measured and predicted phases of these elements, in the same method. Most of those were relaxed by a learned potential and then loosely by DFT, which in a few left the potential's cell as it was.", "In our tests the cohesive energies of Th to Cm missed by up to 1 eV per atom.", "The density takes Pu's mass number as 244.", "A label such as Br1 counts that element's sites, in the structure's order.", "Our list of phases has no other structure of this formula, so none was compared.", "A partly filled 5f shell has several states in r²SCAN, and a calculation can end in one that is up to 0.1 eV per atom above the lowest, with another gap and another ranking of the magnetic orders.", "The moments on plutonium are the spins alone, without the orbital moment, which opposes the spin and is usually as large or larger. The real moments on plutonium, and their order, may be quite different, or they may vanish.", "Plutonium has no stable isotope, so this crystal is radioactive.", "Its gap is called direct or indirect in the zone of the magnetic cell, which is twice as large as the crystal's primitive cell and folds its bands. r²SCAN puts the filled 5f levels of plutonium too high and the empty ones too low, so the real gap may be much wider than r²SCAN's, as it was by 1.5 to 2 eV in our tests of three dioxides.", "r²SCAN+rVV10 can choose the wrong magnetic order, or give one to a crystal that really has none."], "caution": "Some of these results are doubtful; see the notes after them.", "structure": {"cell": {"a": 6.511, "b": 7.374, "c": 7.692, "alpha": 75.56, "beta": 89.19, "gamma": 65.37}, "sites": [["Cs", "1a", 0, 0, 0], ["Pu", "1a", 0.2153, 0.2621, 0.4213], ["H", "1a", 0.6515, 0.5146, 0.493], ["Br", "1a", 0.0131, 0.0005, 0.5086], ["Br", "1a", 0.411, 0.5395, 0.3272], ["Br", "1a", 0.4511, 0.1014, 0.7537], ["Br", "1a", 0.5148, 0.0079, 0.2478], ["Br", "1a", 0.8405, 0.5089, 0.6153], ["Br", "1a", 0.9475, 0.4911, 0.1036]], "relaxed_in": "r²SCAN+rVV10", "before_relaxation": {"source": "a calculated one from the Alexandria database", "space_group": "P1", "cell": {"a": 6.657, "b": 7.793, "c": 7.86, "alpha": 72.59, "beta": 89.89, "gamma": 71.22}, "sites": [["Cs", "1a", 0, 0, 0], ["Pu", "1a", 0.2208, 0.2745, 0.4057], ["H", "1a", 0.6736, 0.5159, 0.4641], ["Br", "1a", 0.02, 0.0118, 0.4977], ["Br", "1a", 0.4137, 0.5582, 0.3215], ["Br", "1a", 0.4475, 0.1197, 0.7356], ["Br", "1a", 0.4983, 0.0526, 0.2404], ["Br", "1a", 0.8748, 0.5044, 0.5756], ["Br", "1a", 0.9649, 0.4746, 0.09]]}}, "values": {"formation_energy_eV_per_atom": -1.392, "energy_above_hull_meV_per_atom": 59, "cohesive_energy_eV_per_atom": 3.14, "band_gap_eV": 0.95, "gap_is_direct": false, "least_direct_gap_eV": 1.02, "density_g_per_cm3": 4.4, "volume_Å3_per_atom": 35.94, "magnetic_order": "antiferromagnetic", "kind_of_order_is_decided_in_this_method": false, "net_moment_μB_per_formula_unit": 0.0, "formation_energy_with_spin_orbit_eV_per_atom": -1.403, "band_gap_with_spin_orbit_eV": 0.94, "dimensions_of_bonding": 3, "is_polar": true, "nearest_neighbours_Å": {"H–Br": 1.54, "Pu–Br": 2.69, "Cs–Br": 3.65}, "neighbours": {"Cs": "10 Br at 3.65 to 3.92 Å", "Pu": "6 Br at 2.69 to 3.01 Å [PuBr₆ octahedron, uneven bonds, angles 82 to 99°]", "H": "2 Br at 1.54 and 1.95 Å (176° apart)", "Br1, Br3, Br4 and Br6": "1 Pu at 2.69 to 2.73 Å and 2 Cs at 3.65 to 3.92 Å", "Br2": "1 H at 1.95 Å, 1 Pu at 2.78 Å and 1 Cs at 3.66 Å", "Br5": "1 H at 1.54 Å, 1 Pu at 3.01 Å and 1 Cs at 3.90 Å"}, "lowest_mixture_of_other_formulas": [{"formula": "Cs2PuBr6", "space_group": "Fm-3m", "share_of_atoms": 0.5, "formation_energy_eV_per_atom": -1.905, "structure_is_by_analogy": true}, {"formula": "PuBr4", "space_group": "C2/c", "share_of_atoms": 0.278, "formation_energy_eV_per_atom": -1.583, "structure_is_by_analogy": true}, {"formula": "HBr", "space_group": "Cmc2_1", "share_of_atoms": 0.222, "formation_energy_eV_per_atom": -0.264, "structure_is_from": "the Materials Project"}], "energy_above_that_mixture_meV_per_atom": 59}, "notes_on_the_results": {"notes": ["The formation energy is relative to bcc Cs, distorted δ-Pu (not its usual form, antiferromagnetic in r²SCAN+rVV10, unlike the real metal), H₂ molecules and solid Br₂.", "The magnetic order is undecided, since the lowest states are too close to rank with confidence."]}, "run_times": {"relaxation_and_ground_state": ["The learned potential PET-OMat, first guess at the structure, which DFT may not use (9 atoms): 9 s on 4 vCPUs (AMD EPYC).", "r²SCAN+rVV10 single point, 17 runs (spin-polarised): from 24 s (18 atoms, 32 k-points, light settings) to 3.0 min (9 atoms, 144 k-points) on 16 vCPUs, summing to 22 min.", "r²SCAN+rVV10 relaxation, 5 runs (spin-polarised): from 2.0 min (9 atoms, 120 k-points, 2 steps) to 14 min (9 atoms, 36 k-points, 29 steps) on 16 vCPUs, summing to 29 min.", "r²SCAN+rVV10 single point with band energies, 3 runs (18 atoms, spin-polarised): from 2.7 min (24 k-points, bands at 11 k-points) to 6.8 min (72 k-points, bands at 132 k-points) on 16 vCPUs (Intel Xeon), summing to 13 min.", "r²SCAN+rVV10+SOC single point with band energies (18 atoms, 24 k-points, bands at 11 k-points): 11 min on 16 vCPUs (Intel Xeon).", "Together these used 20 vCPU-hours."]}}